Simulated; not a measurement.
{"formula": "CuCrF6", "space_group": "P-1", "property": "electric field gradients and quadrupole couplings", "method": {"name": "r²SCAN+U (U = 3 eV on Cu and 1 eV on Cr)", "program": "dft", "known_error": "In our tests on 74 crystals, none a known magnet or with a U, 83 quadrupole couplings lay typically 10% from the measured ones, but small ones can be far off, and in four salts with nearly degenerate d orbitals Fe's Mössbauer splittings were mostly 1.6 to 3 times too large."}, "notes": ["The gradients are for atoms at rest. Vzz is the tensor's principal value of largest size. A coupling is the size of eQVzz/h, for the isotope's tabulated quadrupole moment Q (Stone, IAEA, INDC(NDS)-0833, 2021). A site's number counts its element's sites in the structure's order.", "The gradients are those of the magnetic state, whose order, uneven filling of the orbitals or slight distortion can give a site a gradient or an asymmetry that the structure's symmetry forbids. Where it makes a site's atoms differ, the largest is given. An NQR line leaves out the hyperfine field of that order, which would split it.", "The remaining notes are on the crystal's structure and ground state.", "In our tests on five chlorides and bromides, the gap in r²SCAN with a U was up to 1.5 eV too narrow. We have tested no fluoride, whose gap may be several eV too narrow.", "r²SCAN+U can choose the wrong magnetic order, or give one to a crystal that really has none.", "With a U, an order of the d orbitals can distort a crystal far more than it really does."], "caution": "The crystal's structure or ground state is in some doubt; see the notes after the results.", "values": {"sites": {"Cu": {"Vzz_1e21_V_per_m2": 25.8, "asymmetry": 0.49, "Vzz_axis": "towards a neighbouring F", "isotope": "63Cu", "quadrupole_coupling_size_MHz": 137, "highest_NQR_line_MHz": 71.4}, "Cr": {"Vzz_1e21_V_per_m2": -8.28, "asymmetry": 0.34, "isotope": "53Cr", "quadrupole_coupling_size_MHz": 30.0, "highest_NQR_line_MHz": 15.3}, "F1": {"Vzz_1e21_V_per_m2": 14.4, "asymmetry": 0.37}, "F2": {"Vzz_1e21_V_per_m2": 11.0, "asymmetry": 0.69}, "F3": {"Vzz_1e21_V_per_m2": 12.1, "asymmetry": 0.34}}}, "structure": {"cell": {"a": 4.826, "b": 4.971, "c": 5.236, "alpha": 92.74, "beta": 115.69, "gamma": 119.04}, "sites": [["Cu", "1a", 0, 0, 0], ["Cr", "1g", 0, 0.5, 0.5], ["F", "2i", 0.1325, 0.8811, 0.7472], ["F", "2i", 0.1349, 0.7237, 0.2696], ["F", "2i", 0.4694, 0.6053, 0.7346]], "relaxed_in": "r²SCAN+U (U = 3 eV on Cu and 1 eV on Cr)", "starting_structure": "a calculated one, made by putting other elements into a structure from the Materials Project or the Crystallography Open Database and relaxing it with the learned potential PET-OMat"}, "ground_state": {"method": "r²SCAN+U", "program": "dft", "energy_above_hull_meV_per_atom": 0, "magnetic_order": "ferrimagnetic"}, "notes_on_the_results": {"notes": ["By Löwdin's projections, Cu's d orbitals hold 9.11 electrons, and dxy + dx²−y² − (dxz + dyz)/2 − dz² is +0.76, with z along the axis of Vzz. These counts move charge from anions to cations, so they compare only between sites with like neighbours, and to about 0.03 electron. A positive imbalance makes Vzz more positive, but uneven p orbitals, which aren't counted, often outweigh it.", "The remaining notes are on the crystal's structure and ground state.", "The crystal's relaxation began in space group R-3 with 8 atoms in the primitive cell, and didn't keep that symmetry.", "The electrons with a U may settle in several states, and this is the lowest that a search found in this cell."]}, "run_times": {"this_property": ["r²SCAN+U single point with electric field gradients (8 atoms, 448 k-points, spin-polarised): 28 s on 16 vCPUs (AMD EPYC).", "r²SCAN+U single point (8 atoms, 448 k-points, spin-polarised): 31 s on 16 vCPUs (AMD EPYC).", "Together these used 16 vCPU-minutes."]}}